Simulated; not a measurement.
{"material": "amorphous SiO₂/largely crystalline HfO₂ with an oxide layer of 50% Ga and 50% Tc", "family": "dipole layers between amorphous silica and largely crystalline hafnia", "design": {"dopant": "Ga", "codopant": "Tc", "share": 50}, "added_cations_1e14_per_cm2": {"Ga": 3.63, "Tc": 3.63}, "method": "Learned potentials made this structure. NEP89 quenched the two films, and PET-MAD relaxed them, and then, with every mass set to 25 u, melted the middle of the stack at 5000 K, held it at 3200 K for 4.5 ps, cooled it to 1400 K in 9 ps and then to 100 K, and relaxed it. r²SCAN at 500 eV (PAW, Γ point, dipole correction) then relaxed it for up to 12 steps, towards 0.12 eV/Å. Atoms tagged 0 stayed where the potentials put them, and those tagged 2 moved as one body. The undoped stacks' and crystalline oxides' values were calculated beforehand in the DFT code, with the same PAW files. A threshold shift is the vacuum step of a blank, which is the same stack with a layer of HfO₂, less this stack's. In trials with Tc alone, no chain of bonds joined the silica to the hafnia in 8 of 11 cells. The shift of such a cell is that of two separate faces with the oxide between them, and not of a bonded gate stack.", "check_against_measurements": "This method missed its check: for six elements, differences between mean shifts were 0.32 V off, where 0.25 was allowed and predicting no change gives 0.44. That supports a large change's direction, and not its size. The other quantities are unchecked. No measured shift was compared for Ga. No measured shift was compared for Tc.", "limits": "There is no silicon channel, gate metal or fixed charge, and the layer was put at the interface by hand. The potentials have no explicit long-range electrostatics. PET-MAD's energies favour large dipoles more than r²SCAN's do, so it probably exaggerates differences between layers. The slab's free faces can set its gap. The melt's height is fixed by an assumed volume for each oxide, which the added thickness mostly repeats.", "note": "This is one small glass. Its step scatters from glass to glass by 0.6 to 1.2 V, depending on the layer, so only the mean of many is a prediction. A state's shares are as the DFT code divides it among the atoms, and another division would give other shares.", "zero_of_the_shifts": "The blank only adds HfO₂ to HfO₂, which should shift nothing, yet its vacuum step lies 0.26 ± 0.05 V from that of the stack with no layer, for an unknown cause. So the zero of these shifts is unsure by about that much, and those from the blank were mostly more negative than the measured ones. This layer's mean shift is negative from the blank and positive from the stack with no layer, so the calculation doesn't show which way it moves a threshold.", "threshold_shift_of_all_cells_V": {"mean": -0.066, "standard_error": 0.079, "cells": 108, "mean_from_the_stack_with_no_layer": 0.228}, "r2SCAN": {"vacuum_step_hafnia_less_silica_eV": -1.023, "slab_gap_eV": 1.75, "highest_filled_state_shares": {"O": 0.93, "Si": 0.07, "Hf": 0.0, "Tc": 0.0, "Ga": 0.0}, "lowest_empty_state_shares": {"O": 0.5, "Si": 0.0, "Hf": 0.02, "Tc": 0.48, "Ga": 0.0}, "threshold_shift_V": -0.366, "largest_force_left_eV_per_angstrom": 0.096, "dopants": {"Ga": {"effective_coordination_number": 3.95, "oxygen_bond_angstrom": 1.842, "share_of_its_oxygens_on_Si": 0.43, "share_of_its_oxygens_on_Hf": 0.21}, "Tc": {"effective_coordination_number": 4.01, "oxygen_bond_angstrom": 1.724, "share_of_its_oxygens_on_Si": 0.0, "share_of_its_oxygens_on_Hf": 0.35}}, "Si_O_Si_bridges": 44, "oxygens_on_one_Si": 7, "O_O_bonds": 0}, "structure_from_the_learned_potentials": {"cell_angstrom": [10.5, 10.5, 30.0], "elements": "O O O Si O O Si Si O O O O O O Si O O Si Si O O O Si O O Si Si Si Si O O O Si Si O O O O O O O O O Si O Si O O O O O O Si Si Si O Si O Si O Si O O Si O Si Si O O O O O O O Hf O O O Hf O O O Hf O O O O Hf Hf Hf O Hf Hf Hf O Hf Hf O Hf O Hf Hf O O O Hf Hf O O O O O Hf O O O Hf O O O Hf Hf O Hf O Hf Hf O O O O O O O O O Hf O O O O O O O O O O O O O O O O O O O O Tc O O O Tc Ga Tc O O Ga Ga O Tc Ga O", "tags": "0010101110110011100001100000111101010111100011001100110001111111000011002121222112111212221121211121112122122111121222122221211111122211222212121111111111111111111111111111", "positions_angstrom": [[1.993, 1.491, 8.663], [4.124, 2.274, 7.266], [0.068, 7.766, 12.194], [9.264, 4.665, 5.742], [6.062, 9.522, 10.038], [5.684, 2.677, 5.235], [4.593, 9.728, 9.339], [0.912, 2.962, 12.492], [6.274, 1.779, 12.963], [8.797, 4.752, 7.297], [5.324, 7.596, 11.642], [0.613, 5.655, 9.319], [2.145, 7.383, 7.727], [10.11, 0.345, 8.419], [5.122, 4.297, 9.9], [7.968, 8.152, 11.42], [0.394, 3.822, 11.212], [0.971, 0.713, 7.656], [4.201, 2.12, 5.661], [4.209, 0.537, 5.299], [8.827, 8.846, 5.752], [1.851, 1.746, 11.856], [8.57, 0.353, 8.869], [0.707, 1.694, 6.373], [6.186, 9.282, 5.731], [2.077, 8.446, 6.494], [9.853, 7.606, 6.062], [4.667, 9.713, 6.119], [2.846, 0.47, 11.662], [2.64, 7.142, 11.491], [5.664, 3.788, 11.338], [6.433, 4.364, 8.899], [0.854, 7.152, 8.691], [6.004, 3.372, 12.864], [7.365, 2.613, 7.366], [3.812, 3.409, 9.433], [4.688, 10.034, 7.708], [0.886, 8.282, 9.829], [9.14, 5.863, 10.998], [8.078, 0.971, 10.155], [1.91, 9.658, 11.827], [10.065, 7.369, 7.688], [2.804, 2.816, 5.088], [7.881, 3.848, 8.284], [3.736, 0.3, 10.261], [5.48, 0.426, 13.38], [1.689, 9.894, 7.098], [1.978, 3.761, 7.365], [10.144, 2.482, 13.416], [4.459, 5.762, 10.035], [3.549, 8.567, 5.818], [7.71, 10.076, 7.755], [1.387, 8.207, 11.38], [10.048, 4.767, 10.23], [2.926, 2.761, 8.234], [8.186, 3.61, 5.069], [1.425, 3.113, 5.979], [3.888, 8.281, 9.525], [6.465, 8.757, 11.436], [6.32, 9.723, 12.714], [4.072, 7.168, 10.696], [7.434, 4.001, 13.424], [3.944, 0.518, 12.865], [9.075, 7.103, 12.042], [9.304, 6.249, 5.326], [7.235, 2.443, 5.744], [7.643, 9.903, 6.144], [7.726, 0.898, 5.453], [8.99, 3.752, 9.475], [1.834, 3.949, 13.376], [0.268, 4.088, 5.409], [0.856, 7.983, 5.51], [8.302, 4.801, 24.878], [9.466, 8.346, 21.276], [1.757, 3.048, 24.502], [2.903, 4.768, 17.86], [8.299, 1.301, 24.874], [0.286, 10.049, 23.117], [9.672, 8.298, 23.404], [9.385, 10.076, 19.309], [7.728, 9.642, 16.745], [0.284, 3.05, 23.115], [5.463, 8.216, 19.728], [1.383, 10.044, 19.202], [9.054, 4.798, 21.202], [3.009, 10.056, 22.919], [4.185, 8.28, 21.298], [1.758, 10.049, 24.505], [1.758, 6.547, 24.498], [7.009, 6.548, 24.506], [0.605, 1.302, 17.241], [5.418, 1.118, 19.506], [4.424, 8.301, 23.401], [2.732, 10.052, 20.773], [3.052, 8.301, 24.871], [8.005, 10.035, 20.772], [8.182, 6.637, 20.733], [6.832, 3.684, 19.53], [7.005, 3.048, 24.503], [4.246, 2.906, 19.276], [8.247, 2.974, 20.742], [2.804, 6.583, 20.819], [0.609, 1.3, 24.931], [6.922, 8.309, 21.145], [3.052, 4.798, 24.869], [9.672, 1.299, 23.403], [0.191, 1.208, 19.417], [5.861, 8.302, 24.931], [5.534, 3.048, 23.113], [6.915, 1.323, 20.858], [9.49, 1.336, 21.209], [2.745, 2.696, 15.82], [7.581, 3.289, 17.442], [3.011, 6.55, 22.915], [3.43, 5.608, 15.453], [5.536, 6.55, 23.116], [4.419, 1.298, 23.403], [0.611, 4.802, 24.928], [9.181, 7.022, 19.128], [8.26, 10.049, 22.92], [7.007, 10.049, 24.503], [9.67, 4.799, 23.404], [8.302, 8.299, 24.876], [5.176, 4.839, 19.054], [0.611, 8.296, 24.929], [2.898, 2.992, 20.795], [0.122, 8.371, 19.515], [4.167, 9.987, 19.361], [4.059, 6.662, 19.269], [1.652, 1.327, 20.921], [5.484, 0.235, 14.985], [8.259, 6.549, 22.92], [0.286, 6.548, 23.109], [5.86, 4.799, 24.928], [6.606, 9.871, 19.246], [9.064, 2.59, 18.867], [4.423, 4.799, 23.399], [5.858, 1.298, 24.929], [3.005, 3.044, 22.916], [3.051, 1.3, 24.879], [4.189, 4.78, 21.207], [8.256, 3.052, 22.919], [1.713, 4.807, 20.629], [5.538, 10.05, 23.11], [3.096, 0.11, 16.858], [8.51, 4.302, 15.759], [5.023, 7.53, 16.965], [10.408, 8.562, 17.249], [6.484, 6.342, 19.659], [1.358, 6.59, 19.105], [6.068, 6.343, 14.635], [8.328, 6.982, 16.138], [3.97, 8.153, 14.54], [4.849, 3.808, 13.876], [0.106, 4.768, 17.567], [4.174, 1.273, 21.266], [6.301, 1.653, 17.671], [1.968, 1.128, 16.153], [1.433, 0.414, 14.74], [1.647, 8.269, 20.967], [8.008, 1.891, 15.773], [9.009, 8.553, 16.234], [6.726, 0.641, 16.181], [1.389, 4.811, 18.634], [6.042, 4.55, 17.286], [1.378, 3.03, 19.164], [3.195, 3.95, 14.495], [8.715, 2.929, 14.404], [8.681, 6.605, 13.496], [4.625, 6.909, 15.433], [7.801, 5.581, 14.64], [9.492, 9.033, 14.714]]}, "structure_after_r2SCAN": {"cell_angstrom": [10.5, 10.5, 30.0], "elements": "O O O Si O O Si Si O O O O O O Si O O Si Si O O O Si O O Si Si Si Si O O O Si Si O O O O O O O O O Si O Si O O O O O O Si Si Si O Si O Si O Si O O Si O Si Si O O O O O O O Hf O O O Hf O O O Hf O O O O Hf Hf Hf O Hf Hf Hf O Hf Hf O Hf O Hf Hf O O O Hf Hf O O O O O Hf O O O Hf O O O Hf Hf O Hf O Hf Hf O O O O O O O O O Hf O O O O O O O O O O O O O O O O O O O O Tc O O O Tc Ga Tc O O Ga Ga O Tc Ga O", "tags": "0010101110110011100001100000111101010111100011001100110001111111000011002121222112111212221121211121112122122111121222122221211111122211222212121111111111111111111111111111", "positions_angstrom": [[1.993, 1.491, 8.663], [4.124, 2.274, 7.266], [0.166, 7.77, 12.172], [9.264, 4.665, 5.742], [6.138, 9.485, 9.96], [5.684, 2.677, 5.235], [4.655, 9.718, 9.31], [1.1, 3.005, 12.333], [6.427, 1.752, 12.818], [8.797, 4.752, 7.297], [5.434, 7.553, 11.559], [0.657, 5.636, 9.254], [2.145, 7.383, 7.727], [10.11, 0.345, 8.419], [5.126, 4.29, 9.871], [8.084, 8.14, 11.27], [0.503, 3.744, 11.025], [0.971, 0.713, 7.656], [4.201, 2.12, 5.661], [4.209, 0.537, 5.299], [8.827, 8.846, 5.752], [2.007, 1.752, 11.773], [8.566, 0.373, 8.856], [0.707, 1.694, 6.373], [6.186, 9.282, 5.731], [2.077, 8.446, 6.494], [9.853, 7.606, 6.062], [4.667, 9.713, 6.119], [2.971, 0.466, 11.604], [2.72, 7.14, 11.468], [5.666, 3.802, 11.312], [6.44, 4.372, 8.884], [0.854, 7.152, 8.691], [6.13, 3.341, 12.786], [7.365, 2.613, 7.366], [3.816, 3.4, 9.432], [4.688, 10.034, 7.708], [0.921, 8.278, 9.824], [9.258, 5.841, 10.966], [8.066, 1.035, 10.119], [2.03, 9.66, 11.768], [10.065, 7.369, 7.688], [2.804, 2.816, 5.088], [7.881, 3.848, 8.284], [3.837, 0.318, 10.204], [5.63, 0.41, 13.264], [1.689, 9.894, 7.098], [1.978, 3.761, 7.365], [10.391, 2.578, 13.347], [4.474, 5.757, 9.97], [3.549, 8.567, 5.818], [7.71, 10.076, 7.755], [1.479, 8.214, 11.354], [10.106, 4.738, 10.153], [2.926, 2.761, 8.234], [8.186, 3.61, 5.069], [1.425, 3.113, 5.979], [3.933, 8.284, 9.509], [6.571, 8.717, 11.338], [6.447, 9.682, 12.615], [4.138, 7.158, 10.654], [7.56, 4.011, 13.279], [4.086, 0.509, 12.785], [9.179, 7.12, 11.954], [9.304, 6.249, 5.326], [7.235, 2.443, 5.744], [7.643, 9.903, 6.144], [7.726, 0.898, 5.453], [8.996, 3.746, 9.459], [2.068, 4.077, 13.059], [0.268, 4.088, 5.409], [0.856, 7.983, 5.51], [8.444, 4.868, 24.567], [9.617, 8.413, 20.96], [1.9, 3.115, 24.191], [3.122, 4.843, 17.567], [8.442, 1.368, 24.563], [0.429, 10.116, 22.806], [9.815, 8.365, 23.092], [9.541, 10.135, 19.004], [7.966, 9.733, 16.554], [0.427, 3.117, 22.804], [5.626, 8.285, 19.434], [1.536, 10.115, 18.902], [9.211, 4.87, 20.905], [3.152, 10.123, 22.608], [4.328, 8.341, 20.989], [1.901, 10.116, 24.193], [1.901, 6.614, 24.187], [7.152, 6.615, 24.195], [0.651, 1.305, 16.934], [5.562, 1.177, 19.227], [4.567, 8.368, 23.089], [2.88, 10.114, 20.467], [3.195, 8.368, 24.559], [8.158, 10.105, 20.467], [8.341, 6.703, 20.423], [7.001, 3.794, 19.254], [7.148, 3.115, 24.192], [4.429, 2.976, 18.983], [8.401, 3.048, 20.451], [2.965, 6.642, 20.502], [0.752, 1.367, 24.619], [7.078, 8.376, 20.843], [3.195, 4.865, 24.557], [9.815, 1.366, 23.092], [0.338, 1.27, 19.132], [6.004, 8.37, 24.62], [5.677, 3.115, 22.801], [7.072, 1.398, 20.554], [9.642, 1.396, 20.906], [2.733, 2.776, 15.568], [7.744, 3.366, 17.206], [3.153, 6.617, 22.603], [3.486, 5.738, 15.119], [5.679, 6.618, 22.805], [4.562, 1.365, 23.092], [0.754, 4.869, 24.617], [9.37, 7.059, 18.825], [8.403, 10.116, 22.608], [7.15, 10.116, 24.191], [9.813, 4.866, 23.092], [8.445, 8.366, 24.565], [5.335, 4.92, 18.739], [0.754, 8.363, 24.618], [3.06, 3.057, 20.477], [0.282, 8.433, 19.21], [4.315, 10.052, 19.064], [4.227, 6.739, 18.962], [1.805, 1.405, 20.614], [5.658, 0.226, 14.864], [8.401, 6.616, 22.609], [0.429, 6.615, 22.798], [6.003, 4.866, 24.616], [6.762, 9.94, 18.949], [9.241, 2.674, 18.594], [4.566, 4.866, 23.087], [6.001, 1.365, 24.618], [3.148, 3.112, 22.604], [3.194, 1.368, 24.567], [4.334, 4.857, 20.899], [8.399, 3.12, 22.607], [1.872, 4.851, 20.296], [5.681, 10.117, 22.799], [3.209, 0.23, 16.614], [8.689, 4.378, 15.577], [5.066, 7.644, 16.641], [10.606, 8.58, 16.947], [6.654, 6.427, 19.337], [1.548, 6.645, 18.769], [6.134, 6.39, 14.366], [8.391, 7.049, 15.971], [4.086, 8.266, 14.181], [5.034, 3.71, 13.894], [0.325, 4.838, 17.207], [4.319, 1.338, 20.959], [6.47, 1.74, 17.434], [2.038, 1.169, 15.878], [1.565, 0.398, 14.473], [1.798, 8.322, 20.653], [8.189, 1.958, 15.562], [9.161, 8.583, 15.996], [6.934, 0.702, 15.988], [1.582, 4.866, 18.303], [6.204, 4.634, 16.985], [1.585, 3.072, 18.789], [3.332, 4.012, 14.285], [8.9, 3.009, 14.227], [8.731, 6.653, 13.392], [4.693, 7.023, 15.109], [7.86, 5.612, 14.512], [9.585, 9.036, 14.455]]}, "run_times": ["melt and quench of 2 cells with the learned potential PET-MAD, 64 runs (172 atoms): 3,094 to 6,171 s each on 4 vCPUs (AMD EPYC, Intel Xeon).", "r²SCAN relaxation, 128 runs (172 atoms): 133 to 1,219 s each on 16 vCPUs (AMD EPYC, Intel Xeon).", "HSE06 single point, 4 runs (172 atoms): 680 to 1,584 s each on 16 vCPUs (AMD EPYC, Intel Xeon)."]}